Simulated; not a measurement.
{"formula": "SmSF", "space_group": "P4/nmm", "property": "Seebeck coefficient against doping and temperature", "of": {"carriers": "electrons"}, "method": {"name": "Boltzmann equation at a constant relaxation time, on r²SCAN's bands with spin–orbit coupling", "program": "VASP 6.6.1 and BoltzTraP2 26.3.1", "known_error": "In our only tests with gaps over 1 eV in r²SCAN, on three oxides and TiCoSb, whose gaps reach 2.2 eV, it fell short of all 14 measured coefficients, typically by a third."}, "notes": ["The bands are VASP's, with its own PAW files, since our DFT code can't give spin–orbit coupling with the PAW files that we made to hold 4f in the core. So their gap without the coupling can differ from the ground state's.", "BoltzTraP2 interpolated the bands from 136 k-points that symmetry leaves distinct, and misses further points near the edges by about 1 meV.", "Each mass is that of one parabolic band with as many electrons and the same conductivity or Seebeck coefficient.", "The values without an axis are for grains of all orientations side by side.", "While one sign of carrier conducts, the coefficient depends on how the relaxation time changes with energy, and not on its length. The second set of values has scattering in proportion to the density of states, which in doped crystals missed measurements by more, nearly always falling short, and sometimes had the wrong sign.", "The highest power factor is sought among the dopings of 10¹⁷ to 10²¹ per cm³ that give the coefficient the carriers' own sign, and leave the Fermi level within 0.5 eV of the gap.", "Doping only moves the Fermi level in the static crystal's bands, which is crude at 10²¹ per cm³. Phonon drag and polarons are left out, and whether the crystal can be so doped or so heated isn't calculated.", "The remaining notes are on the crystal's structure and ground state.", "Sm is calculated as trivalent, with its 4f electrons held in the core, so their moment and levels are left out. Its PAW file is pslibrary's, regenerated with an added f projector that was set by agreement with VASP.", "Sm's empty 4f level may really lie below the conduction band, and narrow the gap.", "The gap in r²SCAN is typically 20 to 30% too narrow, by our tests."], "caution": "Some of these results are doubtful; see the notes after them.", "values": {"net_doping_per_cm3": [1e+18, 1e+19, 1e+20, 1e+21], "seebeck_coefficient_microvolt_per_K": {"300 K": [-388, -199, -61, null], "600 K": [-478, -283, -112, null], "900 K": [-531, -334, -152, null]}, "seebeck_coefficient_with_scattering_by_density_of_states_microvolt_per_K": {"300 K": [-340, -158, -39, null], "600 K": [-430, -238, -79, null], "900 K": [-482, -287, -112, null]}, "seebeck_coefficient_by_axis_microvolt_per_K": {"a": {"300 K": [-388, -199, -61, null], "600 K": [-478, -283, -112, null], "900 K": [-531, -334, -153, null]}, "c": {"300 K": [-388, -199, -61, null], "600 K": [-478, -282, -112, null], "900 K": [-529, -332, -149, null]}}, "conductivity_over_relaxation_time_1e18_per_ohm_m_s": {"300 K": [0.071, 0.71, 6.9, null], "600 K": [0.07, 0.7, 6.8, null], "900 K": [0.068, 0.68, 6.7, null]}, "conductivity_over_relaxation_time_by_axis_1e18_per_ohm_m_s": {"a": {"300 K": [0.091, 0.91, 8.8, null], "600 K": [0.09, 0.9, 8.7, null], "900 K": [0.088, 0.88, 8.6, null]}, "c": {"300 K": [0.03, 0.3, 2.9, null], "600 K": [0.03, 0.3, 2.9, null], "900 K": [0.029, 0.29, 2.8, null]}}, "undoped_seebeck_coefficient_microvolt_per_K": {"900 K": -426}, "undoped_seebeck_coefficient_with_scattering_by_density_of_states_microvolt_per_K": {"900 K": -845}, "undoped_seebeck_coefficient_by_axis_microvolt_per_K": {"a": {"900 K": -397}, "c": {"900 K": -622}}, "undoped_conductivity_over_relaxation_time_1e18_per_ohm_m_s": {"900 K": 0.00038}, "undoped_conductivity_over_relaxation_time_by_axis_1e18_per_ohm_m_s": {"a": {"900 K": 0.00049}, "c": {"900 K": 0.00014}}, "undoped_carriers_of_each_sign_per_cm3": {"900 K": 4100000000000000.0}, "fermi_level_above_the_conduction_band_bottom_eV": {"300 K": [-0.05, 0.02, 0.17, null], "600 K": [-0.16, -0.03, 0.16, null], "900 K": [-0.28, -0.1, 0.14, null]}, "conductivity_mass_in_electron_masses": {"300 K": [0.4, 0.4, 0.41, null], "600 K": [0.4, 0.4, 0.42, null], "900 K": [0.41, 0.41, 0.42, null]}, "seebeck_mass_in_electron_masses": {"300 K": [0.44, 0.44, 0.44, null], "600 K": [0.44, 0.44, 0.45, null], "900 K": [0.45, 0.45, 0.45, null]}, "highest_power_factor_over_relaxation_time_1e10_W_per_m_K2_s": {"300 K": 3.1, "600 K": 8.7, "900 K": 16}, "doping_at_that_power_factor_per_cm3": {"300 K": 3e+19, "600 K": 7e+19, "900 K": 1e+20}, "seebeck_coefficient_at_that_power_factor_microvolt_per_K": {"300 K": -130, "600 K": -131, "900 K": -134}, "gap_of_these_bands_eV": 1.57}, "structure": {"origin_choice": 2, "cell": {"a": 3.875, "c": 6.878}, "sites": [["Sm", "2c", 0.25, 0.25, 0.2274], ["S", "2c", 0.25, 0.25, 0.6473], ["F", "2a", 0.75, 0.25, 0]], "relaxed_in": "r²SCAN", "starting_structure": "a measured one from the Crystallography Open Database"}, "ground_state": {"method": "r²SCAN", "program": "our DFT code", "energy_above_hull_meV_per_atom": 0, "magnetic_order_without_4f_moments": "none"}, "notes_on_the_results": {"notes": ["The bands have a gap of 1.57 eV, against a gap of 1.65 eV without spin–orbit coupling. The 4f electrons of Sm are held in the core. That leaves out their moments, which would scatter the carriers, and their levels, which may lie in the gap and trap them.", "Within 0.3 eV of their bottom, the conduction bands have minima at Γ (one valley).", "The undoped values hang on the gap, and the coefficient above all on the assumption that electrons and holes have the same relaxation time. At 900 K they hold only for a perfect crystal, since a real one's defects can outnumber so few carriers. At 900 K the coefficient can be tens of μV/K off, since the sums count no state over 18 kT from the Fermi level. At 300 and 600 K the gap is too wide for the sums to give them.", "A null Seebeck coefficient at one doping is where the Fermi level would lie over 0.5 eV beyond the gap, which wasn't calculated."]}, "run_times": {"this_property": ["VASP, r²SCAN single point, 2 runs (6 atoms): 32 s (75 k-points, light settings) and 32 s (192 k-points) on 4 vCPUs (AMD EPYC).", "VASP, r²SCAN single point with band energies (6 atoms, 100 k-points, bands at 90 k-points): 78 s on 4 vCPUs (AMD EPYC).", "VASP, r²SCAN+SOC single point with band energies, 3 runs (6 atoms, 100 k-points): from 5.7 min (bands at 50 k-points) to 6.4 min (bands at 60 k-points) on 4 vCPUs (AMD EPYC), summing to 18 min.", "BoltzTraP2, band interpolation and Boltzmann transport (6 atoms, 5 bands, 136 irreducible k-points): 4 s on 4 vCPUs (AMD EPYC).", "BoltzTraP2, band interpolation and search for valleys (6 atoms, 5 bands, 136 irreducible k-points): 2 s on 4 vCPUs (AMD EPYC).", "Together these used 82 vCPU-minutes."]}}